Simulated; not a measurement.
{"formula": "Na2CeNpN4", "space_group": "P2/m", "property": "band gap", "method": {"name": "HSE06, without phonons or spin–orbit coupling", "program": "dft", "known_error": "We have no test on such magnets, and in our tests on four magnetic dioxides of actinides HSE06 missed the measured gap by 0.3 eV on average."}, "notes": ["Whether the gap is direct is judged in the zone of the magnetic cell, which is twice as large as the crystal's primitive cell and folds its bands.", "Spin–orbit coupling, which is left out, splits a partly filled f shell, and may change this gap markedly.", "The remaining notes are on the crystal's structure and ground state.", "A partly filled 5f shell has several states in r²SCAN, and a calculation can end in one that is up to 0.1 eV per atom above the lowest, with another gap and another ranking of the magnetic orders.", "The ground state's moments on neptunium are the spins alone, without the orbital moments that spin–orbit coupling brings. The real moments on neptunium, and their order, may be quite different, or they may vanish.", "r²SCAN puts the filled 5f levels of neptunium too high and the empty ones too low, so the real gap may be much wider than r²SCAN's.", "r²SCAN can choose the wrong magnetic order, or give one to a crystal that really has none."], "structure": {"cell": {"a": 5.918, "b": 3.551, "c": 6.045, "beta": 109.39}, "sites": [["Na", "1a", 0, 0, 0], ["Na", "1f", 0, 0.5, 0.5], ["Ce", "1e", 0.5, 0.5, 0], ["Np", "1g", 0.5, 0, 0.5], ["N", "2m", 0.3184, 0, 0.7384], ["N", "2n", 0.3113, 0.5, 0.2841]], "relaxed_in": "r²SCAN", "starting_structure": "a calculated one from the Alexandria database"}, "values": {"band_gap_eV": 2.17, "gap_type": "direct", "least_direct_gap_eV": 2.17, "band_gap_with_spin_orbit_eV": null}, "ground_state": {"method": "r²SCAN", "program": "dft", "energy_above_hull_meV_per_atom": 0, "band_gap_eV": 1.13, "band_gap_with_spin_orbit_eV": 0.83, "magnetic_order": "antiferromagnetic"}, "notes_on_the_results": {"notes": ["HSE06 with spin–orbit coupling isn't set up here for magnets. The change that the coupling makes in r²SCAN would leave a gap of 1.87 eV, but what it does to this partly filled shell there needn't hold in HSE06."]}, "run_times": {"this_property": ["HSE06 single point with band energies, 2 runs (16 atoms, 36 k-points, bands at 6 k-points, spin-polarised): 3.0 to 7.2 min each on 16 vCPUs.", "PBEsol+U single point, 2 runs (16 atoms, 12 k-points, spin-polarised): 20 to 31 s each on 4 vCPUs (Intel Xeon).", "PBEsol+U search for the lowest filling of the orbitals (16 atoms, 12 k-points, spin-polarised, light settings): 38 s on 4 vCPUs (Intel Xeon).", "Together these used 2.8 vCPU-hours."]}}